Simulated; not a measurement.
{"material": "TaMoN on Si(110)", "family": "metallic compounds on silicon and germanium", "design": {"semiconductor": "Si", "face": "(110)", "contact": "TaMoN"}, "name": "TaMoN on Si(110)", "semiconductor": "Si", "semiconductor_face": "(110)", "contact": "TaMoN", "contact_structure": "relaxed from COD 1525430", "contact_space_group": "P4/nmm", "spin": "none, so any magnetic order is left out", "terminating_element": null, "segregated_element": null, "method": "Periodic cells of alternating semiconductor and contact, each with two interfaces and its own orientation of the contact, which takes the strain. The learned potential PET-MAD chose each cell's endings and arrangement. Our DFT code then relaxed all but the semiconductor's middle in r²SCAN (PAW, 480 eV). A barrier joins r²SCAN's Fermi level to the bulk's HSE06 band edges through the electrostatic potential in that middle, with spin–orbit coupling in the valence edge. It and the interface energy are means of the cell's two interfaces. The interface energy is against the bulk semiconductor and the strained contact, whose strain energy is the learned potential's, at the chemical potentials given, which are in the middle of any range that is left free, and against the pure element for any added atoms. That with no reservoir has each cell at the potentials that favour it least, of those that the two crystals allow. A relaxation has settled once its forces are under 0.12 eV/Å and the next step promises under 0.03 eV, or once they are under 0.35 eV/Å and two steps have gained under 0.03 eV.", "check_against_measurements": {"summary": "This method failed its comparison with measurements on such contacts. Against published barriers of 12 compound contacts on Si and Ge, half of them sputtered nitrides and most with one reading, it was 0.30 eV off (root mean square). The difference between two contacts was 0.36 eV off, which is worse than the 0.26 eV of predicting none, and had the right sign in only 7 of 18 pairs that differ by 0.2 eV or more. Three of the nitrides, including the worst miss, had an amorphous layer at the interface, which the calculation lacks, but it fails without them too. SiGe and interface energies are unchecked. So these values are this method's, and aren't known to be a real contact's.", "properties": {}}, "notes": ["every interface is clean and at 0 K; the search lets the outer 3 to 4 Å of each crystal mix, which for a reactive metal can take up most or all of the contact, as that may be only 11 Å thick", "the search is short and can miss the lowest arrangement, and the barriers have no image lowering or band bending", "the k-mesh is shifted to leave out the zone's centre, so states at a band's very edge aren't sampled; a negative barrier means that the Fermi level lies in the band, and its size is rough", "VASP supplied the band edges' small steps from the k-mesh to the true extrema, and the spin–orbit shift"], "electron_barrier_eV": 0.49, "hole_barrier_eV": 0.62, "hse06_band_gap_eV": 1.12, "interface_energy_J_per_m2": 0.33, "interface_energy_with_no_reservoir_J_per_m2": 2.28, "values_are": "means over the cells", "cells_without_a_result": 0, "barrier_standard_error_eV": 0.1, "barrier_standard_error_is": "from the 0.14 eV by which such a contact's cells usually scatter", "chemical_potentials_against_the_elements_eV": {"Si": 0.0, "Ta": -0.89, "Mo": -0.89, "N": -0.89}, "cells": [{"contact_face": "(001)", "contact_strains_percent": [2.1, -3.8], "area_angstrom2": 83.7, "formula": "Mo36N57Si104Ta54", "electron_barrier_eV": 0.54, "hole_barrier_eV": 0.58, "interface_energy_J_per_m2": 0.43, "k_mesh": [4, 4, 1], "largest_force_eV_per_angstrom": 0.086, "relaxation_settled": true, "thickest_mixed_layer_angstrom": 0.0, "contact_atoms": 147, "contact_atoms_over_3.6_angstrom_from_the_semiconductors": 108, "structure_from_the_learned_potential": {"lattice_angstrom": [[7.693, 5.44, 0.0], [-7.693, 5.44, 0.0], [-4.525, 1.174, 46.493]], "species": ["Ta", "Ta", "Ta", "Ta", "Ta", "Ta", "Ta", "Ta", "Ta", "N", "N", "N", "N", "N", "N", "N", "N", "N", "N", "N", "N", "N", "N", "N", "N", "N", "N", "Ta", "Ta", "Ta", "Ta", "Ta", "Ta", "Ta", "Ta", "Ta", "N", "Si", "Si", "Si", "Si", "Si", "Si", "Si", "Si", "Si", "Si", "Si", "Si", "Si", "Si", "Si", "Si", "Si", "Si", "Si", "Si", "Si", "Si", "Si", "Si", "Si", "Si", "Si", "Si", "Si", "Si", "Si", "Si", "Si", "Si", "Si", "Si", "Si", "Si", "Si", "Si", "Si", "Si", "Si", "Si", "Si", "Si", "Si", "Si", "Si", "Si", "Si", "Si", "Si", "Si", "Si", "Si", "Si", "Si", "Si", "Si", "Si", "Si", "Si", "Si", "Si", "Si", "Si", "Si", "Si", "Si", "Si", "Si", "Si", "Si", "Si", "Si", "Si", "Si", "Si", "Si", "Si", "Si", "Si", "Si", "Si", "Si", "Si", "Si", "Si", "Si", "Si", "Si", "Si", "Si", "Si", "Si", "Si", "Si", "Si", "Si", "Si", "Si", "Si", "Si", "N", "N", "Ta", "Ta", "Ta", "Ta", "Ta", "Ta", "Ta", "Ta", "Ta", "N", "N", "N", "N", "N", "N", "N", "N", "N", "N", "N", "N", "N", "N", "N", "N", "N", "N", "Ta", "Ta", "Ta", "Ta", "Ta", "Ta", "Ta", "Ta", "Ta", "Mo", "Mo", "Mo", "Mo", "Mo", "Mo", "Mo", "Mo", "Mo", "Mo", "Mo", "Mo", "Mo", "Mo", "Mo", "Mo", "Mo", "Mo", "Ta", "Ta", "Ta", "Ta", "Ta", "Ta", "Ta", "Ta", "Ta", "N", "N", "N", "N", "N", "N", "N", "N", "N", "N", "N", "N", "N", "N", "N", "N", "N", "N", "Ta", "Ta", "Ta", "Ta", "Ta", "Ta", "Ta", "Ta", "Ta", "Mo", "Mo", "Mo", "Mo", "Mo", "Mo", "Mo", "Mo", "Mo", "Mo", "Mo", "Mo", "Mo", "Mo", "Mo", "Mo", "Mo", "Mo"], "cartesian_positions_angstrom": [[4.933, 3.75, -16.669], [-1.902, 4.952, -16.677], [4.081, 7.952, -16.662], [2.363, 5.534, -16.653], [1.516, 9.783, -16.658], [0.648, 3.101, -16.648], [6.634, 6.17, -16.642], [-0.186, 7.372, -16.642], [-4.484, 6.762, -16.625], [-4.025, 4.641, -16.387], [1.946, 7.648, -16.379], [-1.499, 2.851, -16.35], [0.228, 5.24, -16.343], [-2.334, 7.067, -16.334], [1.091, 1.007, -16.32], [2.787, 3.426, -16.307], [-0.619, 9.481, -16.302], [4.478, 5.851, -16.288], [4.939, 3.755, -14.493], [1.587, 9.738, -14.492], [6.57, 6.227, -14.488], [0.632, 3.096, -14.466], [4.068, 7.966, -14.444], [-1.914, 4.97, -14.413], [2.335, 5.542, -14.382], [-0.164, 7.372, -14.386], [-4.467, 6.752, -14.338], [-4.02, 4.672, -14.175], [0.206, 5.223, -14.149], [-2.295, 7.105, -14.139], [1.932, 7.631, -14.099], [2.794, 3.428, -14.01], [4.473, 5.845, -14.01], [-0.623, 9.549, -13.995], [-1.505, 2.863, -13.975], [1.044, 0.985, -13.896], [-7.41, 5.306, -12.508], [-1.929, 8.179, -11.692], [-0.02, 4.166, -11.69], [3.976, 4.3, -11.684], [1.874, 2.754, -11.618], [-3.84, 4.143, -11.592], [2.015, 8.052, -11.53], [-2.008, 2.599, -11.506], [0.169, 9.517, -11.314], [-1.889, 6.87, -9.689], [-0.046, 5.427, -9.678], [-3.81, 5.491, -9.664], [-5.73, 6.843, -9.664], [1.907, 6.755, -9.6], [3.826, 5.426, -9.618], [5.769, 6.763, -9.565], [-7.663, 5.477, -9.464], [-3.842, 4.111, -7.729], [-1.906, 8.169, -7.708], [-0.009, 4.088, -7.727], [1.94, 8.155, -7.692], [1.925, 2.734, -7.715], [-1.932, 2.735, -7.686], [3.855, 4.069, -7.699], [0.024, 9.514, -7.608], [1.934, 6.797, -5.769], [-1.92, 6.798, -5.783], [-1.927, 1.367, -5.767], [1.928, 1.372, -5.78], [-3.848, 5.44, -5.779], [0.003, 0.02, -5.731], [0.005, 5.438, -5.784], [3.852, 5.435, -5.774], [-3.846, 4.08, -3.846], [0.0, 9.519, -3.846], [0.0, 4.08, -3.846], [3.846, 4.08, -3.846], [-1.923, 8.159, -3.846], [1.923, 2.72, -3.846], [1.923, 8.159, -3.846], [-1.923, 2.72, -3.846], [-1.923, 6.8, -1.923], [1.923, 1.36, -1.923], [1.923, 6.8, -1.923], [-1.923, 1.36, -1.923], [-7.693, 5.44, -1.923], [3.846, 5.44, -1.923], [-3.846, 5.44, -1.923], [0.0, 5.44, -1.923], [0.0, 9.519, 0.0], [3.846, 4.08, 0.0], [-3.846, 4.08, 0.0], [0.0, 4.08, 0.0], [1.923, 2.72, 0.0], [-1.923, 2.72, 0.0], [-1.923, 8.159, 0.0], [1.923, 8.159, 0.0], [1.923, 1.36, 1.923], [-1.923, 1.36, 1.923], [-1.923, 6.8, 1.923], [1.923, 6.8, 1.923], [3.846, 5.44, 1.923], [0.0, 5.44, 1.923], [-7.693, 5.44, 1.923], [-3.846, 5.44, 1.923], [3.846, 4.08, 3.846], [0.0, 4.08, 3.846], [0.0, 9.519, 3.846], [-3.846, 4.08, 3.846], [-1.923, 2.72, 3.846], [1.923, 8.159, 3.846], [1.923, 2.72, 3.846], [-1.923, 8.159, 3.846], [-1.917, 1.349, 5.735], [1.928, 6.795, 5.787], [1.916, 1.355, 5.749], [-1.936, 6.804, 5.797], [-0.007, 5.45, 5.781], [-3.86, 5.436, 5.774], [3.855, 5.437, 5.78], [0.0, -0.018, 5.77], [1.933, 2.765, 7.622], [-1.94, 2.739, 7.612], [-0.001, 9.462, 7.673], [-3.864, 4.072, 7.697], [3.852, 4.092, 7.725], [-0.008, 4.09, 7.711], [-1.933, 8.13, 7.768], [1.922, 8.111, 7.752], [5.741, 6.758, 9.445], [0.011, 0.047, 9.478], [1.969, 1.393, 9.478], [-3.843, 5.438, 9.621], [3.802, 5.423, 9.688], [-1.907, 6.774, 9.733], [-0.019, 5.362, 9.72], [1.862, 6.803, 9.752], [-2.039, 2.642, 11.345], [-3.867, 4.139, 11.58], [1.738, 2.311, 11.622], [0.336, 10.174, 11.65], [4.117, 4.203, 11.694], [-0.011, 3.982, 11.684], [1.874, 8.181, 11.707], [-2.041, 7.891, 11.832], [-6.552, 6.191, 12.26], [5.641, 6.879, 12.578], [-0.442, 9.058, 13.832], [3.051, 3.136, 13.857], [4.772, 5.588, 13.904], [-1.314, 2.484, 14.12], [-3.851, 4.33, 14.187], [-6.402, 6.094, 14.192], [0.399, 4.844, 14.178], [-2.153, 6.729, 14.194], [2.074, 7.326, 14.212], [2.555, 5.21, 14.372], [-4.291, 6.459, 14.437], [-0.019, 6.989, 14.445], [-1.752, 4.608, 14.469], [0.873, 2.764, 14.477], [1.687, 9.452, 14.491], [-2.555, 8.897, 14.493], [6.881, 5.711, 14.53], [4.17, 7.676, 14.544], [-1.3, 2.481, 16.363], [2.979, 3.105, 16.381], [0.406, 4.896, 16.383], [-2.164, 6.734, 16.389], [4.668, 5.526, 16.394], [-0.435, 9.109, 16.429], [2.092, 7.323, 16.42], [-3.882, 4.328, 16.429], [-6.423, 6.112, 16.474], [2.558, 5.197, 16.656], [-2.58, 8.873, 16.676], [6.812, 5.776, 16.686], [-4.296, 6.455, 16.704], [0.854, 2.784, 16.699], [-0.032, 7.022, 16.712], [-1.739, 4.602, 16.714], [1.668, 9.446, 16.725], [4.243, 7.626, 16.714], [4.677, 5.508, 18.591], [-1.307, 2.481, 18.574], [0.407, 4.9, 18.579], [-0.456, 9.135, 18.612], [-6.437, 6.118, 18.609], [2.972, 3.101, 18.59], [2.112, 7.318, 18.595], [-3.873, 4.306, 18.598], [-2.163, 6.729, 18.59], [4.25, 7.624, 20.109], [-1.734, 4.601, 20.107], [-0.025, 7.015, 20.113], [6.809, 5.816, 20.115], [0.827, 2.794, 20.109], [2.538, 5.207, 20.11], [1.686, 9.437, 20.12], [-4.296, 6.42, 20.115], [-2.593, 8.836, 20.114], [4.68, 5.515, 21.966], [-1.304, 2.492, 21.965], [0.405, 4.908, 21.964], [-0.449, 9.139, 21.968], [-6.432, 6.118, 21.97], [2.97, 3.096, 21.966], [2.116, 7.327, 21.967], [-3.867, 4.304, 21.966], [-2.158, 6.721, 21.966], [4.252, 7.628, 22.306], [-1.731, 4.605, 22.305], [-0.022, 7.022, 22.307], [6.817, 5.814, 22.308], [0.833, 2.792, 22.305], [2.542, 5.21, 22.305], [1.688, 9.441, 22.31], [-4.296, 6.418, 22.308], [-2.586, 8.836, 22.308], [4.677, 5.512, 24.247], [-1.306, 2.491, 24.248], [0.404, 4.908, 24.25], [-0.451, 9.139, 24.246], [-6.435, 6.118, 24.247], [2.968, 3.095, 24.247], [2.113, 7.326, 24.249], [-3.869, 4.303, 24.249], [-2.161, 6.721, 24.249], [4.25, 7.629, 24.586], [-1.732, 4.607, 24.586], [-0.024, 7.024, 24.587], [6.814, 5.816, 24.582], [0.832, 2.795, 24.585], [2.54, 5.212, 24.585], [1.686, 9.442, 24.584], [-4.298, 6.42, 24.584], [-2.588, 8.838, 24.583], [4.672, 5.514, 26.443], [-1.309, 2.493, 26.444], [0.402, 4.908, 26.451], [-0.452, 9.136, 26.44], [-6.436, 6.12, 26.441], [2.965, 3.096, 26.443], [2.111, 7.323, 26.447], [-3.87, 4.3, 26.446], [-2.163, 6.718, 26.445], [4.244, 7.626, 27.968], [-1.739, 4.602, 27.972], [-0.027, 7.02, 27.971], [6.81, 5.815, 27.948], [0.828, 2.8, 27.966], [2.539, 5.215, 27.973], [1.682, 9.436, 27.95], [-4.3, 6.414, 27.96], [-2.592, 8.834, 27.947]]}, "structure_relaxed_in_r2scan": {"lattice_angstrom": [[7.693, 5.44, 0.0], [-7.693, 5.44, 0.0], [-4.566, 1.108, 46.412]], "species": ["Ta", "Ta", "Ta", "Ta", "Ta", "Ta", "Ta", "Ta", "Ta", "N", "N", "N", "N", "N", "N", "N", "N", "N", "N", "N", "N", "N", "N", "N", "N", "N", "N", "Ta", "Ta", "Ta", "Ta", "Ta", "Ta", "Ta", "Ta", "Ta", "N", "Si", "Si", "Si", "Si", "Si", "Si", "Si", "Si", "Si", "Si", "Si", "Si", "Si", "Si", "Si", "Si", "Si", "Si", "Si", "Si", "Si", "Si", "Si", "Si", "Si", "Si", "Si", "Si", "Si", "Si", "Si", "Si", "Si", "Si", "Si", "Si", "Si", "Si", "Si", "Si", "Si", "Si", "Si", "Si", "Si", "Si", "Si", "Si", "Si", "Si", "Si", "Si", "Si", "Si", "Si", "Si", "Si", "Si", "Si", "Si", "Si", "Si", "Si", "Si", "Si", "Si", "Si", "Si", "Si", "Si", "Si", "Si", "Si", "Si", "Si", "Si", "Si", "Si", "Si", "Si", "Si", "Si", "Si", "Si", "Si", "Si", "Si", "Si", "Si", "Si", "Si", "Si", "Si", "Si", "Si", "Si", "Si", "Si", "Si", "Si", "Si", "Si", "Si", "Si", "N", "N", "Ta", "Ta", "Ta", "Ta", "Ta", "Ta", "Ta", "Ta", "Ta", "N", "N", "N", "N", "N", "N", "N", "N", "N", "N", "N", "N", "N", "N", "N", "N", "N", "N", "Ta", "Ta", "Ta", "Ta", "Ta", "Ta", "Ta", "Ta", "Ta", "Mo", "Mo", "Mo", "Mo", "Mo", "Mo", "Mo", "Mo", "Mo", "Mo", "Mo", "Mo", "Mo", "Mo", "Mo", "Mo", "Mo", "Mo", "Ta", "Ta", "Ta", "Ta", "Ta", "Ta", "Ta", "Ta", "Ta", "N", "N", "N", "N", "N", "N", "N", "N", "N", "N", "N", "N", "N", "N", "N", "N", "N", "N", "Ta", "Ta", "Ta", "Ta", "Ta", "Ta", "Ta", "Ta", "Ta", "Mo", "Mo", "Mo", "Mo", "Mo", "Mo", "Mo", "Mo", "Mo", "Mo", "Mo", "Mo", "Mo", "Mo", "Mo", "Mo", "Mo", "Mo"], "cartesian_positions_angstrom": [[4.963, 3.824, -16.599], [-1.852, 5.02, -16.593], [4.124, 8.021, -16.568], [2.415, 5.604, -16.577], [1.539, 9.852, -16.588], [0.697, 3.187, -16.584], [6.663, 6.236, -16.587], [-0.173, 7.447, -16.557], [-4.462, 6.834, -16.556], [-4.0, 4.712, -16.332], [1.975, 7.727, -16.334], [-1.445, 2.916, -16.273], [0.28, 5.319, -16.276], [-2.32, 7.138, -16.288], [1.111, 1.078, -16.237], [2.833, 3.5, -16.257], [-0.597, 9.556, -16.234], [4.533, 5.922, -16.28], [4.964, 3.844, -14.395], [1.606, 9.803, -14.411], [6.61, 6.275, -14.42], [0.696, 3.175, -14.394], [4.096, 8.023, -14.355], [-1.873, 5.042, -14.339], [2.405, 5.604, -14.3], [-0.159, 7.455, -14.31], [-4.447, 6.819, -14.27], [-3.991, 4.757, -14.128], [0.228, 5.278, -14.01], [-2.276, 7.168, -14.059], [1.959, 7.692, -14.112], [2.836, 3.51, -13.956], [4.532, 5.909, -13.845], [-0.622, 9.643, -13.94], [-1.41, 2.916, -13.979], [1.091, 1.068, -13.843], [-7.4, 5.315, -12.469], [-1.856, 8.212, -11.656], [-0.132, 4.07, -11.675], [4.053, 4.325, -11.69], [1.772, 2.724, -11.654], [-3.882, 4.141, -11.567], [2.012, 8.017, -11.529], [-2.15, 2.504, -11.554], [0.202, 9.524, -11.283], [-1.9, 6.871, -9.675], [-0.082, 5.39, -9.692], [-3.827, 5.502, -9.657], [-5.743, 6.866, -9.668], [1.89, 6.701, -9.618], [3.818, 5.374, -9.597], [5.735, 6.741, -9.568], [-7.667, 5.488, -9.448], [-3.86, 4.097, -7.739], [-1.918, 8.156, -7.693], [-0.028, 4.081, -7.721], [1.918, 8.133, -7.716], [1.906, 2.728, -7.702], [-1.947, 2.724, -7.692], [3.84, 4.049, -7.671], [0.009, 9.507, -7.607], [1.924, 6.796, -5.774], [-1.93, 6.786, -5.775], [-1.936, 1.363, -5.769], [1.916, 1.364, -5.777], [-3.861, 5.43, -5.784], [-0.005, 0.014, -5.73], [-0.003, 5.435, -5.782], [3.843, 5.436, -5.767], [-3.846, 4.08, -3.846], [0.0, 9.519, -3.846], [0.0, 4.08, -3.846], [3.846, 4.08, -3.846], [-1.923, 8.159, -3.846], [1.923, 2.72, -3.846], [1.923, 8.159, -3.846], [-1.923, 2.72, -3.846], [-1.923, 6.8, -1.923], [1.923, 1.36, -1.923], [1.923, 6.8, -1.923], [-1.923, 1.36, -1.923], [-7.693, 5.44, -1.923], [3.846, 5.44, -1.923], [-3.846, 5.44, -1.923], [0.0, 5.44, -1.923], [0.0, 9.519, 0.0], [3.846, 4.08, 0.0], [-3.846, 4.08, 0.0], [0.0, 4.08, 0.0], [1.923, 2.72, 0.0], [-1.923, 2.72, 0.0], [-1.923, 8.159, 0.0], [1.923, 8.159, 0.0], [1.923, 1.36, 1.923], [-1.923, 1.36, 1.923], [-1.923, 6.8, 1.923], [1.923, 6.8, 1.923], [3.846, 5.44, 1.923], [0.0, 5.44, 1.923], [-7.693, 5.44, 1.923], [-3.846, 5.44, 1.923], [3.846, 4.08, 3.846], [0.0, 4.08, 3.846], [0.0, 9.519, 3.846], [-3.846, 4.08, 3.846], [-1.923, 2.72, 3.846], [1.923, 8.159, 3.846], [1.923, 2.72, 3.846], [-1.923, 8.159, 3.846], [-1.916, 1.351, 5.738], [1.934, 6.794, 5.785], [1.92, 1.356, 5.752], [-1.936, 6.8, 5.791], [-0.004, 5.45, 5.783], [-3.857, 5.433, 5.779], [3.86, 5.436, 5.78], [0.004, -0.012, 5.766], [1.934, 2.769, 7.624], [-1.935, 2.741, 7.614], [0.007, 9.468, 7.664], [-3.861, 4.078, 7.712], [3.86, 4.088, 7.72], [-0.007, 4.093, 7.714], [-1.921, 8.135, 7.748], [1.927, 8.115, 7.746], [5.752, 6.761, 9.45], [0.021, 0.037, 9.481], [1.968, 1.407, 9.493], [-3.834, 5.467, 9.627], [3.813, 5.417, 9.682], [-1.886, 6.796, 9.721], [-0.008, 5.371, 9.715], [1.882, 6.794, 9.733], [-2.06, 2.67, 11.334], [-3.869, 4.173, 11.588], [1.722, 2.333, 11.634], [0.332, 10.126, 11.653], [4.119, 4.254, 11.716], [-0.04, 3.991, 11.674], [1.903, 8.162, 11.682], [-2.058, 7.931, 11.797], [-6.607, 6.193, 12.2], [5.646, 6.925, 12.583], [-0.452, 9.101, 13.858], [3.007, 3.127, 13.832], [4.747, 5.598, 13.884], [-1.318, 2.512, 14.097], [-3.848, 4.33, 14.197], [-6.408, 6.105, 14.117], [0.376, 4.854, 14.168], [-2.156, 6.767, 14.09], [2.123, 7.337, 14.187], [2.534, 5.229, 14.327], [-4.293, 6.475, 14.406], [-0.018, 6.987, 14.397], [-1.762, 4.64, 14.408], [0.861, 2.766, 14.426], [1.669, 9.458, 14.438], [-2.57, 8.909, 14.42], [6.865, 5.744, 14.501], [4.189, 7.671, 14.508], [-1.297, 2.492, 16.326], [2.97, 3.109, 16.336], [0.41, 4.916, 16.374], [-2.173, 6.738, 16.362], [4.674, 5.535, 16.341], [-0.458, 9.132, 16.364], [2.104, 7.327, 16.401], [-3.895, 4.325, 16.411], [-6.432, 6.122, 16.416], [2.564, 5.201, 16.621], [-2.594, 8.87, 16.636], [6.809, 5.793, 16.667], [-4.303, 6.462, 16.666], [0.847, 2.792, 16.662], [-0.047, 7.039, 16.654], [-1.745, 4.616, 16.649], [1.653, 9.453, 16.672], [4.246, 7.632, 16.687], [4.67, 5.52, 18.558], [-1.307, 2.503, 18.545], [0.402, 4.917, 18.535], [-0.458, 9.14, 18.565], [-6.437, 6.126, 18.571], [2.965, 3.11, 18.548], [2.106, 7.33, 18.554], [-3.878, 4.317, 18.562], [-2.167, 6.73, 18.552], [4.248, 7.636, 20.081], [-1.735, 4.613, 20.08], [-0.03, 7.03, 20.081], [6.807, 5.827, 20.081], [0.826, 2.805, 20.076], [2.535, 5.219, 20.077], [1.679, 9.448, 20.086], [-4.301, 6.43, 20.082], [-2.595, 8.845, 20.077], [4.674, 5.521, 21.939], [-1.31, 2.499, 21.94], [0.399, 4.916, 21.939], [-0.456, 9.147, 21.94], [-6.439, 6.124, 21.94], [2.964, 3.104, 21.938], [2.109, 7.334, 21.94], [-3.874, 4.312, 21.941], [-2.165, 6.729, 21.939], [4.246, 7.636, 22.281], [-1.737, 4.614, 22.28], [-0.028, 7.031, 22.279], [6.81, 5.824, 22.281], [0.826, 2.8, 22.278], [2.536, 5.219, 22.278], [1.682, 9.449, 22.283], [-4.302, 6.428, 22.281], [-2.593, 8.844, 22.279], [4.673, 5.52, 24.214], [-1.31, 2.499, 24.218], [0.4, 4.916, 24.216], [-0.455, 9.147, 24.213], [-6.439, 6.125, 24.216], [2.963, 3.103, 24.215], [2.109, 7.333, 24.215], [-3.874, 4.312, 24.218], [-2.164, 6.729, 24.215], [4.245, 7.636, 24.556], [-1.737, 4.614, 24.556], [-0.027, 7.032, 24.554], [6.81, 5.823, 24.554], [0.827, 2.801, 24.555], [2.535, 5.219, 24.555], [1.683, 9.449, 24.555], [-4.302, 6.427, 24.555], [-2.592, 8.844, 24.553], [4.671, 5.521, 26.413], [-1.312, 2.499, 26.416], [0.4, 4.914, 26.418], [-0.453, 9.147, 26.408], [-6.437, 6.126, 26.414], [2.962, 3.105, 26.412], [2.111, 7.332, 26.415], [-3.873, 4.312, 26.419], [-2.165, 6.728, 26.412], [4.248, 7.634, 27.946], [-1.738, 4.611, 27.947], [-0.032, 7.034, 27.93], [6.811, 5.823, 27.94], [0.824, 2.799, 27.947], [2.536, 5.216, 27.947], [1.68, 9.454, 27.937], [-4.298, 6.432, 27.945], [-2.59, 8.84, 27.937]]}}, {"contact_face": "(001)", "contact_strains_percent": [2.1, -3.8], "area_angstrom2": 83.7, "formula": "Mo36N56Si105Ta54", "electron_barrier_eV": 0.45, "hole_barrier_eV": 0.67, "interface_energy_J_per_m2": 0.23, "k_mesh": [4, 2, 1], "largest_force_eV_per_angstrom": 0.095, "relaxation_settled": true, "thickest_mixed_layer_angstrom": 0.0, "contact_atoms": 146, "contact_atoms_over_3.6_angstrom_from_the_semiconductors": 108, "structure_from_the_learned_potential": {"lattice_angstrom": [[3.846, 5.44, 0.0], [-11.539, 5.44, 0.0], [2.848, -0.345, 46.246]], "species": ["Ta", "Ta", "Ta", "Ta", "Ta", "Ta", "Ta", "Ta", "Ta", "N", "N", "N", "N", "N", "N", "N", "N", "N", "N", "N", "N", "N", "N", "N", "N", "N", "N", "Ta", "Ta", "Ta", "Ta", "Ta", "Ta", "Ta", "Ta", "Ta", "N", "N", "Si", "Si", "Si", "Si", "Si", "Si", "Si", "Si", "Si", "Si", "Si", "Si", "Si", "Si", "Si", "Si", "Si", "Si", "Si", "Si", "Si", "Si", "Si", "Si", "Si", "Si", "Si", "Si", "Si", "Si", "Si", "Si", "Si", "Si", "Si", "Si", "Si", "Si", "Si", "Si", "Si", "Si", "Si", "Si", "Si", "Si", "Si", "Si", "Si", "Si", "Si", "Si", "Si", "Si", "Si", "Si", "Si", "Si", "Si", "Si", "Si", "Si", "Si", "Si", "Si", "Si", "Si", "Si", "Si", "Si", "Si", "Si", "Si", "Si", "Si", "Si", "Si", "Si", "Si", "Si", "Si", "Si", "Si", "Si", "Si", "Si", "Si", "Si", "Si", "Si", "Si", "Si", "Si", "Si", "Si", "Si", "Si", "Si", "Si", "Si", "Si", "Si", "Si", "Si", "Si", "Ta", "Ta", "Ta", "Ta", "Ta", "Ta", "Ta", "Ta", "Ta", "N", "N", "N", "N", "N", "N", "N", "N", "N", "N", "N", "N", "N", "N", "N", "N", "N", "N", "Ta", "Ta", "Ta", "Ta", "Ta", "Ta", "Ta", "Ta", "Ta", "Mo", "Mo", "Mo", "Mo", "Mo", "Mo", "Mo", "Mo", "Mo", "Mo", "Mo", "Mo", "Mo", "Mo", "Mo", "Mo", "Mo", "Mo", "Ta", "Ta", "Ta", "Ta", "Ta", "Ta", "Ta", "Ta", "Ta", "N", "N", "N", "N", "N", "N", "N", "N", "N", "N", "N", "N", "N", "N", "N", "N", "N", "N", "Ta", "Ta", "Ta", "Ta", "Ta", "Ta", "Ta", "Ta", "Ta", "Mo", "Mo", "Mo", "Mo", "Mo", "Mo", "Mo", "Mo", "Mo", "Mo", "Mo", "Mo", "Mo", "Mo", "Mo", "Mo", "Mo", "Mo"], "cartesian_positions_angstrom": [[-5.248, 6.956, -16.602], [-8.68, 4.505, -16.59], [-8.268, 7.537, -16.551], [-7.834, 10.572, -16.533], [0.681, 5.748, -16.505], [-2.713, 3.31, -16.508], [0.271, 2.694, -16.502], [-5.698, 3.91, -16.517], [-2.274, 6.338, -16.476], [-3.538, 8.141, -16.289], [-6.561, 8.752, -16.262], [-6.968, 5.73, -16.251], [-9.967, 6.33, -16.247], [-1.444, 1.497, -16.228], [-0.587, 7.559, -16.234], [-3.985, 5.124, -16.228], [-1.007, 4.518, -16.195], [1.978, 3.918, -16.189], [-5.233, 6.997, -14.476], [-8.682, 4.477, -14.453], [-7.793, 10.572, -14.394], [-8.238, 7.517, -14.366], [-2.729, 3.34, -14.346], [0.63, 5.782, -14.33], [0.264, 2.646, -14.302], [-5.716, 3.947, -14.298], [-2.26, 6.336, -14.219], [-7.0, 5.75, -13.946], [-4.044, 5.248, -13.896], [-6.506, 8.749, -13.888], [2.026, 3.876, -13.872], [-1.45, 1.405, -13.81], [-0.98, 4.438, -13.766], [-9.932, 6.287, -13.752], [-4.407, 2.151, -13.679], [-3.565, 8.207, -13.623], [2.24, 5.309, -12.294], [-6.292, 10.154, -12.268], [-5.431, 6.94, -12.127], [-8.33, 4.716, -11.88], [-2.014, 2.716, -11.684], [0.637, 4.578, -11.661], [-3.883, 4.14, -11.566], [-9.59, 7.976, -11.53], [-7.921, 9.895, -11.533], [-1.936, 8.068, -11.521], [-5.773, 6.674, -9.772], [-7.763, 5.393, -9.683], [-1.925, 6.743, -9.606], [-1.865, 1.562, -9.593], [0.114, 5.569, -9.565], [-3.846, 5.364, -9.552], [-9.601, 6.825, -9.505], [-0.029, 0.108, -9.47], [-5.781, 8.109, -7.826], [-7.711, 4.031, -7.759], [-1.932, 8.124, -7.695], [0.044, 4.152, -7.677], [-7.67, 9.517, -7.661], [-1.886, 2.811, -7.641], [1.934, 2.77, -7.634], [-3.862, 4.055, -7.633], [-5.787, 6.805, -5.821], [-1.933, 6.796, -5.759], [-9.602, 6.796, -5.759], [-1.892, 1.377, -5.77], [-7.698, 5.41, -5.809], [-3.866, 5.451, -5.754], [-11.518, 5.44, -5.75], [0.017, 5.479, -5.748], [-7.693, 4.08, -3.846], [-3.846, 4.08, -3.846], [-7.693, 9.519, -3.846], [0.0, 4.08, -3.846], [-5.77, 8.159, -3.846], [-5.77, 2.72, -3.846], [-9.616, 8.159, -3.846], [-1.923, 2.72, -3.846], [-5.77, 6.8, -1.923], [-1.923, 6.8, -1.923], [-9.616, 6.8, -1.923], [-1.923, 1.36, -1.923], [-7.693, 5.44, -1.923], [-3.846, 5.44, -1.923], [-11.539, 5.44, -1.923], [0.0, 5.44, -1.923], [-7.693, 4.08, 0.0], [-3.846, 4.08, 0.0], [-7.693, 9.519, 0.0], [0.0, 4.08, 0.0], [-5.77, 8.159, 0.0], [-5.77, 2.72, 0.0], [-9.616, 8.159, 0.0], [-1.923, 2.72, 0.0], [-5.77, 6.8, 1.923], [-1.923, 6.8, 1.923], [-9.616, 6.8, 1.923], [-1.923, 1.36, 1.923], [-7.693, 5.44, 1.923], [-3.846, 5.44, 1.923], [-11.539, 5.44, 1.923], [0.0, 5.44, 1.923], [-7.693, 4.08, 3.846], [-3.846, 4.08, 3.846], [-7.693, 9.519, 3.846], [0.0, 4.08, 3.846], [-5.77, 8.159, 3.846], [-5.77, 2.72, 3.846], [-9.616, 8.159, 3.846], [-1.923, 2.72, 3.846], [-5.765, 6.797, 5.77], [-1.939, 6.785, 5.761], [-9.618, 6.798, 5.764], [-1.922, 1.37, 5.802], [-7.694, 5.448, 5.763], [-3.858, 5.423, 5.772], [-11.541, 5.44, 5.768], [-0.001, 5.449, 5.764], [-3.88, 4.028, 7.676], [0.005, 4.076, 7.671], [-7.681, 9.5, 7.674], [-9.614, 8.164, 7.678], [-1.974, 8.136, 7.683], [-5.749, 8.162, 7.692], [-7.697, 4.108, 7.695], [-1.916, 2.73, 7.758], [-0.015, 5.478, 9.541], [-2.001, 6.715, 9.564], [-7.701, 10.876, 9.565], [-9.642, 6.824, 9.606], [-7.695, 5.496, 9.607], [-3.912, 5.335, 9.628], [-5.765, 6.828, 9.635], [-1.909, 1.361, 9.691], [-3.968, 3.668, 11.409], [-9.561, 8.227, 11.487], [-7.691, 4.173, 11.524], [-2.166, 7.87, 11.587], [0.435, 4.59, 11.609], [-7.605, 9.707, 11.606], [-5.794, 8.146, 11.622], [-1.696, 1.782, 12.026], [-4.179, 5.761, 12.401], [0.148, 2.965, 13.65], [-5.868, 4.115, 13.708], [-2.81, 3.52, 13.766], [-8.421, 7.859, 13.796], [0.612, 5.956, 13.83], [-8.83, 4.738, 13.849], [3.544, 5.443, 13.9], [-2.375, 6.623, 13.94], [-5.482, 7.21, 14.033], [-10.1, 6.589, 14.281], [-7.182, 5.998, 14.292], [-1.16, 4.763, 14.312], [1.854, 4.175, 14.329], [-4.47, 2.344, 14.334], [-3.718, 8.402, 14.361], [-4.135, 5.314, 14.36], [-6.718, 9.03, 14.409], [-1.54, 1.779, 14.437], [-8.844, 4.785, 16.207], [-5.846, 4.169, 16.204], [-8.412, 7.799, 16.215], [-2.417, 6.587, 16.223], [3.56, 5.384, 16.236], [0.578, 5.982, 16.247], [0.149, 2.969, 16.255], [-2.843, 3.572, 16.258], [-5.417, 7.189, 16.259], [-10.121, 6.602, 16.518], [-1.135, 4.767, 16.521], [-7.134, 5.982, 16.524], [-4.537, 2.36, 16.529], [1.841, 4.174, 16.53], [-3.697, 8.407, 16.544], [-4.135, 5.36, 16.55], [-1.556, 1.768, 16.575], [-6.71, 9.016, 16.571], [-2.42, 6.592, 18.417], [-2.85, 3.568, 18.446], [0.566, 5.981, 18.436], [-5.421, 7.192, 18.427], [-5.846, 4.17, 18.422], [-8.415, 7.796, 18.428], [-8.835, 4.779, 18.426], [0.146, 2.966, 18.446], [3.559, 5.382, 18.434], [-1.141, 4.78, 19.956], [-1.569, 1.752, 19.959], [1.852, 4.171, 19.959], [-4.134, 5.382, 19.946], [-4.564, 2.357, 19.952], [-7.128, 5.984, 19.95], [-3.707, 8.402, 19.948], [-10.115, 6.587, 19.956], [-6.7, 9.006, 19.95], [-2.422, 6.593, 21.801], [-2.848, 3.57, 21.805], [0.572, 5.988, 21.808], [-5.415, 7.196, 21.802], [-5.842, 4.174, 21.798], [-8.405, 7.8, 21.806], [-8.834, 4.778, 21.803], [0.144, 2.964, 21.809], [3.562, 5.382, 21.809], [-1.138, 4.777, 22.156], [-1.565, 1.756, 22.16], [1.853, 4.172, 22.16], [-4.132, 5.382, 22.147], [-4.558, 2.36, 22.152], [-7.125, 5.986, 22.152], [-3.706, 8.404, 22.149], [-10.115, 6.591, 22.158], [-6.696, 9.008, 22.155], [-2.422, 6.594, 24.085], [-2.849, 3.571, 24.09], [0.57, 5.989, 24.095], [-5.415, 7.197, 24.09], [-5.842, 4.175, 24.084], [-8.406, 7.8, 24.1], [-8.834, 4.779, 24.096], [0.143, 2.965, 24.1], [3.561, 5.383, 24.102], [-1.139, 4.78, 24.434], [-1.566, 1.757, 24.44], [1.852, 4.173, 24.443], [-4.132, 5.385, 24.431], [-4.56, 2.363, 24.433], [-7.125, 5.987, 24.437], [-3.706, 8.406, 24.433], [-10.116, 6.592, 24.443], [-6.698, 9.01, 24.442], [-2.425, 6.589, 26.286], [-2.845, 3.571, 26.288], [0.57, 5.982, 26.294], [-5.422, 7.199, 26.293], [-5.845, 4.178, 26.283], [-8.411, 7.801, 26.306], [-8.845, 4.777, 26.302], [0.141, 2.965, 26.306], [3.554, 5.379, 26.308], [-1.136, 4.775, 27.82], [-1.574, 1.754, 27.815], [1.846, 4.173, 27.84], [-4.133, 5.379, 27.803], [-4.547, 2.358, 27.784], [-7.131, 5.992, 27.808], [-3.71, 8.407, 27.796], [-10.125, 6.592, 27.827], [-6.709, 9.008, 27.842]]}, "structure_relaxed_in_r2scan": {"lattice_angstrom": [[3.846, 5.44, 0.0], [-11.539, 5.44, 0.0], [2.86, -0.405, 46.172]], "species": ["Ta", "Ta", "Ta", "Ta", "Ta", "Ta", "Ta", "Ta", "Ta", "N", "N", "N", "N", "N", "N", "N", "N", "N", "N", "N", "N", "N", "N", "N", "N", "N", "N", "Ta", "Ta", "Ta", "Ta", "Ta", "Ta", "Ta", "Ta", "Ta", "N", "N", "Si", "Si", "Si", "Si", "Si", "Si", "Si", "Si", "Si", "Si", "Si", "Si", "Si", "Si", "Si", "Si", "Si", "Si", "Si", "Si", "Si", "Si", "Si", "Si", "Si", "Si", "Si", "Si", "Si", "Si", "Si", "Si", "Si", "Si", "Si", "Si", "Si", "Si", "Si", "Si", "Si", "Si", "Si", "Si", "Si", "Si", "Si", "Si", "Si", "Si", "Si", "Si", "Si", "Si", "Si", "Si", "Si", "Si", "Si", "Si", "Si", "Si", "Si", "Si", "Si", "Si", "Si", "Si", "Si", "Si", "Si", "Si", "Si", "Si", "Si", "Si", "Si", "Si", "Si", "Si", "Si", "Si", "Si", "Si", "Si", "Si", "Si", "Si", "Si", "Si", "Si", "Si", "Si", "Si", "Si", "Si", "Si", "Si", "Si", "Si", "Si", "Si", "Si", "Si", "Si", "Ta", "Ta", "Ta", "Ta", "Ta", "Ta", "Ta", "Ta", "Ta", "N", "N", "N", "N", "N", "N", "N", "N", "N", "N", "N", "N", "N", "N", "N", "N", "N", "N", "Ta", "Ta", "Ta", "Ta", "Ta", "Ta", "Ta", "Ta", "Ta", "Mo", "Mo", "Mo", "Mo", "Mo", "Mo", "Mo", "Mo", "Mo", "Mo", "Mo", "Mo", "Mo", "Mo", "Mo", "Mo", "Mo", "Mo", "Ta", "Ta", "Ta", "Ta", "Ta", "Ta", "Ta", "Ta", "Ta", "N", "N", "N", "N", "N", "N", "N", "N", "N", "N", "N", "N", "N", "N", "N", "N", "N", "N", "Ta", "Ta", "Ta", "Ta", "Ta", "Ta", "Ta", "Ta", "Ta", "Mo", "Mo", "Mo", "Mo", "Mo", "Mo", "Mo", "Mo", "Mo", "Mo", "Mo", "Mo", "Mo", "Mo", "Mo", "Mo", "Mo", "Mo"], "cartesian_positions_angstrom": [[-5.234, 7.044, -16.566], [-8.668, 4.605, -16.543], [-8.234, 7.605, -16.509], [-7.791, 10.639, -16.516], [0.71, 5.856, -16.489], [-2.693, 3.396, -16.472], [0.31, 2.763, -16.482], [-5.669, 3.985, -16.493], [-2.25, 6.411, -16.449], [-3.522, 8.228, -16.215], [-6.529, 8.826, -16.193], [-6.938, 5.806, -16.204], [-9.946, 6.416, -16.195], [-1.398, 1.57, -16.164], [-0.562, 7.64, -16.151], [-3.97, 5.216, -16.176], [-0.967, 4.591, -16.138], [2.007, 4.003, -16.138], [-5.229, 7.071, -14.442], [-8.653, 4.574, -14.416], [-7.768, 10.637, -14.371], [-8.225, 7.598, -14.296], [-2.694, 3.409, -14.301], [0.671, 5.875, -14.312], [0.301, 2.726, -14.251], [-5.682, 4.029, -14.246], [-2.241, 6.385, -14.174], [-6.978, 5.831, -13.9], [-4.057, 5.352, -13.846], [-6.456, 8.787, -13.867], [2.086, 3.941, -13.902], [-1.419, 1.502, -13.789], [-0.93, 4.533, -13.866], [-9.948, 6.372, -13.743], [-4.356, 2.205, -13.729], [-3.549, 8.283, -13.674], [2.243, 5.365, -12.304], [-6.276, 10.206, -12.259], [-5.371, 7.004, -12.093], [-8.336, 4.74, -11.896], [-2.092, 2.729, -11.654], [0.634, 4.619, -11.69], [-3.939, 4.162, -11.527], [-9.861, 7.896, -11.576], [-7.92, 9.902, -11.58], [-1.934, 8.028, -11.579], [-5.772, 6.711, -9.742], [-7.751, 5.392, -9.686], [-1.927, 6.753, -9.636], [-1.893, 1.531, -9.593], [0.084, 5.533, -9.588], [-3.852, 5.386, -9.532], [-9.608, 6.807, -9.52], [-0.046, 0.068, -9.476], [-5.776, 8.116, -7.801], [-7.709, 4.039, -7.749], [-1.926, 8.129, -7.716], [0.042, 4.146, -7.673], [-7.677, 9.508, -7.648], [-1.884, 2.796, -7.644], [1.924, 2.753, -7.646], [-3.851, 4.054, -7.63], [-5.78, 6.811, -5.81], [-1.933, 6.809, -5.769], [-9.598, 6.794, -5.762], [-1.894, 1.377, -5.766], [-7.689, 5.412, -5.808], [-3.86, 5.451, -5.754], [-11.522, 5.441, -5.749], [0.012, 5.478, -5.751], [-7.693, 4.08, -3.846], [-3.846, 4.08, -3.846], [-7.693, 9.519, -3.846], [0.0, 4.08, -3.846], [-5.77, 8.159, -3.846], [-5.77, 2.72, -3.846], [-9.616, 8.159, -3.846], [-1.923, 2.72, -3.846], [-5.77, 6.8, -1.923], [-1.923, 6.8, -1.923], [-9.616, 6.8, -1.923], [-1.923, 1.36, -1.923], [-7.693, 5.44, -1.923], [-3.846, 5.44, -1.923], [-11.539, 5.44, -1.923], [0.0, 5.44, -1.923], [-7.693, 4.08, 0.0], [-3.846, 4.08, 0.0], [-7.693, 9.519, 0.0], [0.0, 4.08, 0.0], [-5.77, 8.159, 0.0], [-5.77, 2.72, 0.0], [-9.616, 8.159, 0.0], [-1.923, 2.72, 0.0], [-5.77, 6.8, 1.923], [-1.923, 6.8, 1.923], [-9.616, 6.8, 1.923], [-1.923, 1.36, 1.923], [-7.693, 5.44, 1.923], [-3.846, 5.44, 1.923], [-11.539, 5.44, 1.923], [0.0, 5.44, 1.923], [-7.693, 4.08, 3.846], [-3.846, 4.08, 3.846], [-7.693, 9.519, 3.846], [0.0, 4.08, 3.846], [-5.77, 8.159, 3.846], [-5.77, 2.72, 3.846], [-9.616, 8.159, 3.846], [-1.923, 2.72, 3.846], [-5.761, 6.806, 5.769], [-1.936, 6.788, 5.76], [-9.618, 6.8, 5.765], [-1.923, 1.372, 5.799], [-7.69, 5.451, 5.763], [-3.858, 5.424, 5.773], [-11.542, 5.439, 5.765], [-0.0, 5.444, 5.768], [-3.876, 4.027, 7.674], [0.008, 4.072, 7.672], [-7.68, 9.497, 7.668], [-9.611, 8.149, 7.688], [-1.976, 8.14, 7.68], [-5.737, 8.171, 7.687], [-7.69, 4.129, 7.703], [-1.913, 2.725, 7.752], [-0.026, 5.47, 9.551], [-2.019, 6.722, 9.559], [-7.709, 10.854, 9.568], [-9.655, 6.813, 9.625], [-7.685, 5.515, 9.625], [-3.925, 5.336, 9.628], [-5.76, 6.862, 9.636], [-1.91, 1.358, 9.687], [-3.874, 3.634, 11.39], [-9.632, 8.215, 11.513], [-7.625, 4.205, 11.549], [-2.071, 7.858, 11.585], [0.34, 4.55, 11.626], [-7.646, 9.67, 11.591], [-5.766, 8.234, 11.583], [-1.596, 1.72, 12.054], [-4.122, 5.755, 12.326], [0.18, 2.978, 13.693], [-5.81, 4.143, 13.69], [-2.732, 3.506, 13.731], [-8.383, 7.852, 13.835], [0.647, 6.004, 13.801], [-8.801, 4.77, 13.884], [3.575, 5.487, 13.858], [-2.306, 6.626, 13.903], [-5.417, 7.199, 13.948], [-10.061, 6.61, 14.243], [-7.122, 6.021, 14.21], [-1.118, 4.796, 14.28], [1.906, 4.216, 14.262], [-4.443, 2.383, 14.296], [-3.671, 8.428, 14.282], [-4.091, 5.339, 14.282], [-6.676, 9.043, 14.34], [-1.5, 1.809, 14.417], [-8.795, 4.798, 16.162], [-5.804, 4.201, 16.138], [-8.366, 7.824, 16.156], [-2.386, 6.62, 16.176], [3.596, 5.414, 16.193], [0.621, 6.007, 16.188], [0.195, 2.993, 16.195], [-2.802, 3.599, 16.206], [-5.362, 7.216, 16.204], [-10.075, 6.615, 16.486], [-1.098, 4.798, 16.487], [-7.085, 6.014, 16.474], [-4.497, 2.39, 16.491], [1.889, 4.202, 16.501], [-3.655, 8.431, 16.502], [-4.08, 5.376, 16.509], [-1.524, 1.8, 16.545], [-6.668, 9.044, 16.51], [-2.382, 6.622, 18.382], [-2.81, 3.598, 18.412], [0.608, 6.007, 18.4], [-5.375, 7.216, 18.384], [-5.805, 4.201, 18.374], [-8.368, 7.819, 18.38], [-8.787, 4.803, 18.38], [0.192, 2.99, 18.406], [3.604, 5.403, 18.4], [-1.097, 4.803, 19.918], [-1.527, 1.778, 19.917], [1.892, 4.195, 19.92], [-4.094, 5.409, 19.906], [-4.522, 2.386, 19.913], [-7.086, 6.007, 19.91], [-3.664, 8.43, 19.908], [-10.071, 6.615, 19.916], [-6.657, 9.03, 19.908], [-2.383, 6.612, 21.772], [-2.81, 3.592, 21.776], [0.609, 6.011, 21.779], [-5.378, 7.22, 21.77], [-5.803, 4.196, 21.769], [-8.366, 7.822, 21.777], [-8.797, 4.8, 21.774], [0.18, 2.988, 21.78], [3.6, 5.405, 21.778], [-1.1, 4.801, 22.126], [-1.528, 1.778, 22.13], [1.89, 4.196, 22.129], [-4.094, 5.406, 22.118], [-4.521, 2.384, 22.122], [-7.086, 6.009, 22.118], [-3.666, 8.426, 22.116], [-10.077, 6.615, 22.126], [-6.659, 9.032, 22.124], [-2.383, 6.613, 24.044], [-2.811, 3.591, 24.049], [0.608, 6.01, 24.056], [-5.379, 7.22, 24.045], [-5.804, 4.197, 24.04], [-8.368, 7.821, 24.055], [-8.797, 4.8, 24.049], [0.18, 2.988, 24.058], [3.6, 5.404, 24.056], [-1.1, 4.8, 24.4], [-1.526, 1.776, 24.404], [1.89, 4.195, 24.404], [-4.095, 5.406, 24.391], [-4.523, 2.385, 24.394], [-7.086, 6.008, 24.394], [-3.666, 8.426, 24.391], [-10.079, 6.615, 24.405], [-6.66, 9.033, 24.4], [-2.385, 6.611, 26.253], [-2.805, 3.59, 26.255], [0.612, 6.007, 26.266], [-5.381, 7.222, 26.253], [-5.804, 4.197, 26.249], [-8.368, 7.825, 26.267], [-8.802, 4.802, 26.262], [0.182, 2.987, 26.274], [3.595, 5.4, 26.272], [-1.096, 4.798, 27.785], [-1.536, 1.776, 27.793], [1.893, 4.192, 27.815], [-4.088, 5.399, 27.762], [-4.508, 2.382, 27.757], [-7.09, 6.02, 27.763], [-3.673, 8.424, 27.758], [-10.083, 6.615, 27.79], [-6.669, 9.036, 27.806]]}}], "notes_on_the_results": {"notes": ["the search could add or remove atoms at the chemical potentials given, as if from a reservoir, and the interface energy includes what that gained; had the two crystals been their only source, with pure elements left over, the same cells would give 2.28 J/m², or less if those elements reacted in turn"]}, "run_times": ["structure search with the learned potential PET-MAD, 3 runs (251 to 308 atoms): 814 to 1,418 s each on 16 vCPUs (AMD EPYC, Intel Xeon).", "r²SCAN relaxation in our DFT code, 2 runs (251 atoms): 673 to 761 s each on 16 vCPUs (AMD EPYC).", "r²SCAN single point in our DFT code (251 atoms): 658 s on 60 vCPUs (AMD EPYC).", "r²SCAN single point in our DFT code (251 atoms): 159 s on 60 vCPUs (AMD EPYC)."]}